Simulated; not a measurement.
{"formula": "BaMnS2", "space_group": "P4/nmm", "property": "band gap", "method": {"name": "HSE06, without phonons or spin–orbit coupling", "program": "dft", "known_error": "In our tests on eight chalcogenides of divalent manganese, HSE06 missed the measured gap by 0.3 eV on average, and was about 1 eV too narrow in the one oxide."}, "notes": ["Whether the gap is direct is judged in the zone of the magnetic cell, which is twice as large as the crystal's primitive cell and folds its bands.", "The remaining notes are on the crystal's structure and ground state.", "r²SCAN+rVV10 can choose the wrong magnetic order, or give one to a crystal that really has none."], "caution": "The crystal's structure or ground state is in some doubt; see the notes after the results.", "values": {"band_gap_eV": 2.06, "gap_type": "direct", "least_direct_gap_eV": 2.06}, "structure": {"origin_choice": 2, "cell": {"a": 4.663, "c": 9.001}, "sites": [["Ba", "2c", 0.25, 0.25, 0.3037], ["Mn", "2c", 0.25, 0.25, 0.9074], ["S", "2a", 0.75, 0.25, 0], ["S", "2c", 0.25, 0.25, 0.6468]], "relaxed_in": "r²SCAN+rVV10", "starting_structure": "a calculated one from the Alexandria database"}, "ground_state": {"method": "r²SCAN+rVV10", "program": "dft", "energy_above_hull_meV_per_atom": 37, "band_gap_eV": 1.28, "magnetic_order": "antiferromagnetic"}, "notes_on_the_results": {"notes": ["The remaining notes are on the crystal's structure and ground state.", "The crystal lies 37 meV per atom above another structure of this formula, one from the Materials Project in space group Pnma."]}, "run_times": {"this_property": ["HSE06 single point with band energies (16 atoms, 24 k-points, bands at 2 k-points, spin-polarised): 35 s on 16 vCPUs (AMD EPYC)."]}}